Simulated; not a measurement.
{"molecule": "V(vinyl)4", "what": "How tetravinylvanadium ionises, takes up an electron and breaks into ions, in the gas", "formula": "C8H12V", "ligands": {"vinyl": "vinyl"}, "about": "Each species is calculated as one molecule in vacuum, in its lowest form found. Molecules are chosen to fill series, and some have never been made.", "series": ["The ions of M(vinyl)4, in the gas", "The ions of VX4, in the gas", "The ions of VH₄₋ₙ(vinyl)ₙ, in the gas", "The ions of V(vinyl)₄₋ₙClₙ, in the gas", "Ions by the loss of vinyl from M(vinyl)4, in the gas", "Ions by the loss of X from VX4, in the gas"], "method": {"program": "PySCF 2.15.1, with density fitting. Our own code converges most of its orbitals, by direct minimisation, moves the atoms, and does some of its sums in a faster order.", "structures": "Relaxed in ωB97X-D3(BJ) and def2-TZVP (def2-SVP on C and H past 12 atoms), with core potentials beyond Kr, and with diffuse s and p functions for an anion. Differences of its forces gave the harmonic vibrations. Hirshfeld's charges and spins rest on spherical, spin-restricted Hartree–Fock atoms in their ground configurations, with fractional fillings.", "search": "A neutral's shapes, conformers and spins were searched with the learned potential OrbMol-v2, and then with DFT. Each ion was relaxed in its likely spins, first in def2-SVP, from the neutral's structure, from forms that the potential proposed and, with up to 8 atoms, from stretched and bent ones. It's the lowest form that any start reached, even if its bonds changed. Other isomers weren't searched for, and may lie lower.", "energies": "Differences of single points on those structures, with all electrons and scalar relativity (X2C), in x2c-TZVPPall with diffuse s, p and d functions (on H, x2c-TZVPall with a diffuse s). Each electronic state is the lowest found in ωB97X-D3(BJ), and the other methods start from it. Open shells are unrestricted, and so is a singlet where that was found to lower it. The main method is ωB97M-V, whose VV10 term is added after convergence, and B2GP-PLYP is a double hybrid. Each species has the spin that is lowest in ωB97M-V, unless all three other functionals put another lower. PBE0, and r²SCAN more so, tend to spread a hole or an extra electron too widely, which makes such ions too stable. An anion counts only if it holds its electron, in ωB97M-V and at its own structure, since the energy of one that doesn't depends on the basis.", "shared_terms": "Every method's value includes the same spin–orbit shift, from two-component X2C with Boettger's screening, in a split-valence basis, with 30% exact and 70% non-collinear Slater exchange, whose spin part is scaled where a transition metal's spin would otherwise change. In tests that scaling itself lowered a state by up to 0.14 eV (2% of an ionisation energy), and which states had it isn't recorded. The shift can also miss much of a degenerate level's lowering, which matters most in small radicals of heavy metals. Adiabatic values and thresholds are for 0 K, with the same unscaled zero-point energies. Vertical ones have none. An affinity is positive where the anion lies below the neutral.", "neutrals_whose_search_was_refined_in_PBE0-D3(BJ)_in_dft": ["V(vinyl)4", "V(vinyl)3", "C2H3"]}, "checks_against_measurements": ["On 24 measured vertical ionisation energies of transition metals' compounds (d⁰ and d¹⁰ halides and oxides, metallocenes and two carbonyls), ωB97M-V is off by a mean of 0.22 eV (2.3%), which passes the limit of 5% that was set beforehand, as do its trends. It had no case like this one, so this counts as unchecked.", "On 23 measured adiabatic ionisation energies of transition metals' compounds (small oxides, carbonyls, Cp compounds and three monofluorides), ωB97M-V is off by a mean of 0.22 eV (2.9%), which passes the limit of 5% that was set beforehand, as do its trends. It had no case like this one, so this counts as unchecked.", "On 36 measured adiabatic electron affinities of transition metals' compounds (mostly oxides and carbonyls, with only two halides), ωB97M-V is off by a mean of 0.20 eV (9.8%), which passes the limit of 12% that was set beforehand, as do its trends. It had no case like this one, so this counts as unchecked.", "On 14 measured vertical detachment energies (two thirds of them of metal halides' closed-shell anions), ωB97M-V is off by a mean of 0.13 eV (2.7%), but that is too few to judge. It gave no value for 1 more. Its mean signed error is -2.0%, and its largest is 0.22 eV. Its differences between related molecules are 17% off, and 5 of the 5 that are clearly not zero have the right sign. The other methods' mean errors are PBE0-D3(BJ) 11.1% on 14, r²SCAN-D4 15.0% on 14, B2GP-PLYP-D3(BJ) 5.4% on 14, CCSD(T) 1.2% on 14.", "On 16 measured thresholds of dissociative ionisation (of halomethanes, three hydrides and three carbonyls), ωB97M-V is off by a mean of 0.25 eV (2.1%), which passes the limit of 3% that was set beforehand, as do its trends. It had no case like this one, so this counts as unchecked.", "Vertical affinities and the other thresholds have no check of their own."], "check_of_the_search": "120 of these molecules, of up to 25 atoms, were drawn at random and calculated again from other starts, with twice the search. Of 63 main-group ones, 59 kept their ionisation energies and adiabatic affinity within 0.05 eV (about 0.5% of an ionisation energy), and in 1 a value changed by over 0.2 eV or only one search found the ion. Of 57 with a transition metal, 54 kept their ionisation energies and adiabatic affinity within 0.05 eV (about 0.5% of an ionisation energy), and in none a value changed by over 0.2 eV or only one search found the ion.", "check_in_a_second_code": "Psi4 1.11 repeated ωB97M-V's single points for 56 small molecules drawn at random, from its own first guess and with no search for the electronic state. Of 99 adiabatic ionisation energies and affinities, 88 agree within 0.02 eV (about 0.2% of an ionisation energy, or 1% of an affinity), and 9 differ by over 0.1 eV. In 8 of those Psi4's total energies are the higher, as they would be if it stopped in a higher state. The median difference is 0.3 meV. ", "doubts": ["Some of these results are doubtful; see the notes after them."], "ionisation": {"vertical_ionisation_energy": {"eV": {"ωB97M-V": 7.42, "PBE0-D3(BJ)": 7.26, "r²SCAN-D4": 6.9, "B2GP-PLYP-D3(BJ)": 6.79}, "agreement": "They agree on its sign, and span 0.63 eV (8% of ωB97M-V's).", "of_which_eV": {"spin–orbit": 0.0}}, "adiabatic_ionisation_energy": {"the_ion_is": "rearranged", "eV": {"ωB97M-V": 4.67, "PBE0-D3(BJ)": 4.61, "r²SCAN-D4": 4.72, "B2GP-PLYP-D3(BJ)": 4.96}, "agreement": "They agree on its sign, and span 0.35 eV (7% of ωB97M-V's).", "of_which_eV": {"zero-point": 0.15, "spin–orbit": 0.0}}, "the_ion's_relaxation_from_the_neutral's_structure_in_ωB97M-V_eV": -2.9, "the_orbital_that_is_emptied_in_ωB97M-V": {"percent_on": {"V 3d": 93}, "rms_radius_Å": 1.1, "without_that_electron_it_is_a": "singlet"}, "notes": ["V(vinyl)4⁺ has 4 new V–C contacts at a bonding distance (2.29, 2.32, 2.37, 2.38 Å), 2 new V–H contacts at a bonding distance (2.03, 2.07 Å) and 1 new C–C contact at a bonding distance (1.46 Å).", "A spectrum is unlikely to show the adiabatic value, since that form is so unlike the neutral, and a barrier may lie between them.", "In the search's def2-SVP, the lowest form with the neutral's bonds is a singlet 2.6 eV higher, which may not be a minimum."]}, "attachment": {"vertical_electron_affinity": {"eV": {"ωB97M-V": 1.75, "PBE0-D3(BJ)": 1.66, "r²SCAN-D4": 1.58, "B2GP-PLYP-D3(BJ)": 1.37}, "agreement": "They agree on its sign, and span 0.38 eV (22% of ωB97M-V's).", "of_which_eV": {"spin–orbit": 0.0}}, "adiabatic_electron_affinity": {"eV": {"ωB97M-V": 2.25, "PBE0-D3(BJ)": 2.07, "r²SCAN-D4": 1.92, "B2GP-PLYP-D3(BJ)": 1.84}, "agreement": "They agree on its sign, and span 0.41 eV (18% of ωB97M-V's).", "of_which_eV": {"zero-point": 0.08, "spin–orbit": 0.0}}, "anion's_vertical_detachment_energy": {"eV": {"ωB97M-V": 2.56, "PBE0-D3(BJ)": 2.37, "r²SCAN-D4": 2.17, "B2GP-PLYP-D3(BJ)": 2.13}, "agreement": "They agree on its sign, and span 0.43 eV (17% of ωB97M-V's).", "of_which_eV": {"spin–orbit": 0.0}}, "the_ion's_relaxation_from_the_neutral's_structure_in_ωB97M-V_eV": -0.41, "the_extra_electron's_orbital_in_the_relaxed_anion_in_ωB97M-V": {"percent_on": {"V 3d": 87, "C 2p": 12}, "rms_radius_Å": 1.4, "without_that_electron_it_is_a": "doublet"}}, "breaking": {"a_threshold_is": "The least energy that an electron has to bring, for two parts at rest in their lowest forms. An ion can appear later than that, since no barrier or rate of breaking is calculated, and attachment happens only at the molecule's resonances, which aren't calculated either. A negative threshold means that the step gives out energy. To break a bond into neutrals or an ion pair, an electron usually has to excite the molecule first, which can take several eV more than the energy given. Only the breaks that are listed were calculated, and another, such as one within a ligand or the loss of H2 or HX, may need less.", "breaks": [{"parts": [{"species": "V(vinyl)3", "name": "trivinylvanadium", "spins": {"V(vinyl)3": "triplet", "V(vinyl)3⁺": "doublet", "V(vinyl)3⁻": "quartet"}, "in_ωB97M-V_eV": {"adiabatic ionisation energy, to V(vinyl)3⁺ (rearranged)": 6.62, "adiabatic electron affinity, to V(vinyl)3⁻ (rearranged)": 1.22}, "notes": ["V(vinyl)3 has 2 further V–C contacts at a bonding distance (2.29, 2.31 Å) and 2 further V–H contacts at a bonding distance (2.00, 2.02 Å).", "V(vinyl)3⁺ has 1 new V–C contact at a bonding distance (2.23 Å) and 1 new V–H contact at a bonding distance (1.95 Å).", "In the search's def2-SVP, the lowest form with the neutral's bonds is a quartet 1.4 eV higher, which may not be a minimum.", "V(vinyl)3⁻ has 2 stretched or broken V–H bonds (3.18 Å)."]}, {"species": "C2H3", "name": "vinyl radical", "spins": {"C2H3": "doublet", "C2H3⁺": "singlet", "C2H3⁻": "singlet"}, "in_ωB97M-V_eV": {"adiabatic ionisation energy": 8.45, "adiabatic electron affinity": 0.7}}], "thresholds": [{"bond dissociation energy at 0 K": "V(vinyl)4 → V(vinyl)3 + C2H3", "eV": {"ωB97M-V": 2.07, "PBE0-D3(BJ)": 2.16, "r²SCAN-D4": 2.22, "B2GP-PLYP-D3(BJ)": 2.47}, "agreement": "They agree on its sign, and span 0.40 eV (19% of ωB97M-V's).", "of_which_eV": {"zero-point": -0.15, "spin–orbit": 0.0}}, {"dissociative ionisation": "e⁻ + V(vinyl)4 → V(vinyl)3⁺ (rearranged) + C2H3 + 2 e⁻", "eV": {"ωB97M-V": 8.7, "PBE0-D3(BJ)": 8.65, "r²SCAN-D4": 8.51, "B2GP-PLYP-D3(BJ)": 8.65}, "agreement": "They agree on its sign, and span 0.19 eV (2% of ωB97M-V's).", "of_which_eV": {"zero-point": -0.13, "spin–orbit": 0.0}, "dissociation_energy_of_V(vinyl)4⁺_into_these_in_ωB97M-V_eV": 4.03}, {"dissociative ionisation": "e⁻ + V(vinyl)4 → V(vinyl)3 + C2H3⁺ + 2 e⁻", "eV": {"ωB97M-V": 10.53, "PBE0-D3(BJ)": 10.86, "r²SCAN-D4": 10.97, "B2GP-PLYP-D3(BJ)": 11.05}, "agreement": "They agree on its sign, and span 0.52 eV (5% of ωB97M-V's).", "of_which_eV": {"zero-point": -0.2, "spin–orbit": 0.0}, "dissociation_energy_of_V(vinyl)4⁺_into_these_in_ωB97M-V_eV": 5.86}, {"dissociative attachment": "e⁻ + V(vinyl)4 → V(vinyl)3⁻ (rearranged) + C2H3", "eV": {"ωB97M-V": 0.86, "PBE0-D3(BJ)": 0.98, "r²SCAN-D4": 1.17, "B2GP-PLYP-D3(BJ)": 1.34}, "agreement": "They agree on its sign, and span 0.48 eV (56% of ωB97M-V's).", "of_which_eV": {"zero-point": -0.23, "spin–orbit": 0.0}, "dissociation_energy_of_V(vinyl)4⁻_into_these_in_ωB97M-V_eV": 3.1}, {"dissociative attachment": "e⁻ + V(vinyl)4 → V(vinyl)3 + C2H3⁻", "eV": {"ωB97M-V": 1.37, "PBE0-D3(BJ)": 1.64, "r²SCAN-D4": 1.76, "B2GP-PLYP-D3(BJ)": 1.87}, "agreement": "They agree on its sign, and span 0.50 eV (36% of ωB97M-V's).", "of_which_eV": {"zero-point": -0.17, "spin–orbit": 0.0}, "dissociation_energy_of_V(vinyl)4⁻_into_these_in_ωB97M-V_eV": 3.62}, {"ion pair": "e⁻ + V(vinyl)4 → V(vinyl)3⁺ (rearranged) + C2H3⁻ + e⁻", "eV": {"ωB97M-V": 8.0, "PBE0-D3(BJ)": 8.13, "r²SCAN-D4": 8.05, "B2GP-PLYP-D3(BJ)": 8.05}, "agreement": "They agree on its sign, and span 0.13 eV (2% of ωB97M-V's).", "of_which_eV": {"zero-point": -0.15, "spin–orbit": 0.0}}]}], "notes": ["In ωB97M-V the lowest dissociative ionisation here is e⁻ + V(vinyl)4 → V(vinyl)3⁺ (rearranged) + C2H3 + 2 e⁻, at 8.70 eV. It's the lowest in the other methods too.", "Of the thresholds given, the lowest whose ion keeps its own bonds is e⁻ + V(vinyl)4 → V(vinyl)3 + C2H3⁺ + 2 e⁻, at 10.53 eV.", "In ωB97M-V the lowest dissociative attachment here is e⁻ + V(vinyl)4 → V(vinyl)3⁻ (rearranged) + C2H3, at 0.86 eV. It's the lowest in the other methods too.", "Of the thresholds given, the lowest whose ion keeps its own bonds is e⁻ + V(vinyl)4 → V(vinyl)3 + C2H3⁻, at 1.37 eV."]}, "structures": [{"species": "V(vinyl)4", "spin": "doublet", "⟨S²⟩_in_ωB97M-V": 0.76, "in_ωB97X-D3(BJ)": {"parts": [{"part": "V", "count": 1, "Hirshfeld_charge_e": 0.42, "Hirshfeld_spin": 1.01}, {"part": "vinyl", "count": 4, "distances_Å": {"V–C": 1.997}, "Hirshfeld_charge_e": -0.11, "Hirshfeld_spin": 0.0}], "angles_degrees": {"C–V–C": [102, 113]}, "zero_point_energy_eV": 4.508, "atoms_Å": "V 0.000 0.000 0.000; C 2.779 0.674 0.029; C 1.569 1.225 -0.156; H 3.717 1.229 -0.115; H 2.895 -0.374 0.336; H 1.505 2.284 -0.451; C -2.188 1.255 1.346; C -0.959 0.766 1.575; H -2.844 1.624 2.149; H -2.608 1.312 0.333; H -0.578 0.743 2.607; C -0.656 0.601 -2.717; C -1.118 -0.074 -1.653; H -1.225 0.705 -3.653; H 0.327 1.092 -2.708; H -2.104 -0.560 -1.717; C 0.064 -2.521 1.347; C 0.509 -1.916 0.234; H -0.618 -2.016 2.045; H 0.349 -3.545 1.626; H 1.180 -2.470 -0.441"}}, {"species": "V(vinyl)4⁺", "spin": "triplet", "⟨S²⟩_in_ωB97M-V": 2.03, "spins_relaxed": ["singlet", "triplet"], "starts_relaxed": {"by the learned potential": 42, "by DFT": 5}, "in_ωB97X-D3(BJ)": {"parts": [{"part": "V", "count": 1, "Hirshfeld_charge_e": 0.31, "Hirshfeld_spin": 1.67}, {"part": "vinyl", "count": 1, "distances_Å": {"V–C": 2.304}, "Hirshfeld_charge_e": 0.23, "Hirshfeld_spin": 0.13}, {"part": "vinyl", "count": 1, "distances_Å": {"V–C": 1.957}, "Hirshfeld_charge_e": 0.12, "Hirshfeld_spin": 0.02}, {"part": "vinyl", "count": 1, "distances_Å": {"V–C": 1.952}, "Hirshfeld_charge_e": 0.08, "Hirshfeld_spin": 0.05}, {"part": "vinyl", "count": 1, "distances_Å": {"V–C": 2.256}, "Hirshfeld_charge_e": 0.26, "Hirshfeld_spin": 0.13}], "angles_degrees": {"C–V–C": [37, 91, 101, 109, 112, 137]}, "zero_point_energy_eV": 4.658, "atoms_Å": "V 0.000 0.000 0.000; C 1.276 -0.224 1.979; C 2.095 0.144 0.948; H 0.835 -1.227 2.056; H 1.180 0.413 2.862; H 2.599 1.115 0.998; C -2.028 -0.996 0.367; C -1.213 -1.413 -0.602; H -3.005 -1.392 0.669; H -1.757 -0.111 1.014; H -1.404 -2.249 -1.278; C -0.357 2.236 -0.498; C 0.113 1.365 -1.391; H -0.739 1.872 0.500; H -0.425 3.328 -0.557; H 0.487 1.614 -2.387; C 1.516 -1.744 -0.563; C 2.161 -0.558 -0.331; H 1.184 -2.402 0.245; H 1.499 -2.172 -1.568; H 2.663 -0.044 -1.155"}}, {"species": "V(vinyl)4⁻", "spin": "triplet", "⟨S²⟩_in_ωB97M-V": 2.02, "spins_relaxed": ["singlet", "triplet"], "electronic_energies_of_other_low_spins_over_this_one_eV": {"singlet": {"ωB97M-V": 0.52, "PBE0-D3(BJ)": 0.52, "r²SCAN-D4": 0.55, "B2GP-PLYP-D3(BJ)": 0.56, "note": "This is a mixture of spins (⟨S²⟩ is 1.00 in ωB97M-V), so the pure singlet's gap may differ much. It's probably about twice as large."}}, "starts_relaxed": {"by the learned potential": 42, "by DFT": 4}, "in_ωB97X-D3(BJ)": {"parts": [{"part": "V", "count": 1, "Hirshfeld_charge_e": 0.35, "Hirshfeld_spin": 1.83}, {"part": "vinyl", "count": 4, "distances_Å": {"V–C": 2.084}, "Hirshfeld_charge_e": -0.34, "Hirshfeld_spin": 0.04}], "angles_degrees": {"C–V–C": [109, 110]}, "zero_point_energy_eV": 4.425, "atoms_Å": "V 0.000 0.000 0.000; C 2.960 0.711 -0.025; C 1.709 1.174 -0.214; H 3.867 1.331 -0.140; H 3.145 -0.335 0.262; H 1.648 2.244 -0.496; C -2.432 1.238 1.351; C -1.184 0.765 1.536; H -2.898 1.247 0.354; H -3.061 1.641 2.164; H -0.819 0.813 2.581; C -0.674 0.667 -2.893; C -1.079 0.018 -1.783; H -1.245 0.679 -3.838; H 0.271 1.228 -2.913; H -2.046 -0.516 -1.884; C 0.152 -2.604 1.572; C 0.556 -1.955 0.462; H 0.445 -3.639 1.817; H -0.512 -2.122 2.305; H 1.219 -2.543 -0.204"}}], "notes_on_the_results": {"doubts": ["ωB97M-V lies 0.33 eV outside the other functionals' range for e⁻ + V(vinyl)4 → V(vinyl)3 + C2H3⁺ + 2 e⁻, so the main value is unsure. In smaller compounds of transition metals where it did so, CCSD(T) usually lay towards the others."]}, "run_times": ["ωB97X-D3(BJ) relaxations of a neutral species, with its vibrations, and its single points in four functionals and with spin–orbit coupling, and its ions at that structure, its Hartree–Fock orbitals and its dipole in small fields, in PySCF, 2 runs (16 to 21 atoms): 1,729 to 2,013 s each on 8 vCPUs (AMD EPYC).", "search over the ions' shapes, conformers and spins, with the learned potential OrbMol-v2, 3 runs (5 to 21 atoms): 47 to 227 s each on 4 vCPUs (AMD EPYC).", "ωB97X-D3(BJ) relaxations of a cation, with its vibrations, and its single points in four functionals and with spin–orbit coupling, in PySCF, 2 runs (16 to 21 atoms): 1,025 to 3,116 s each on 8 vCPUs (AMD EPYC, Intel Xeon).", "ωB97X-D3(BJ) relaxations of an anion, with its vibrations, and its single points in four functionals and with spin–orbit coupling, in PySCF, 2 runs (16 to 21 atoms): 1,995 to 2,561 s each on 8 vCPUs (AMD EPYC).", "ωB97X-D3(BJ) relaxations of a neutral species, with its vibrations, and its single points in four functionals and with spin–orbit coupling, and its ions at that structure, its Hartree–Fock orbitals and its dipole in small fields, in PySCF (5 atoms): 86 s on 4 vCPUs (AMD EPYC).", "ωB97X-D3(BJ) relaxations of a cation, with its vibrations, and its single points in four functionals and with spin–orbit coupling, in PySCF (5 atoms): 48 s on 4 vCPUs (AMD EPYC).", "ωB97X-D3(BJ) relaxations of an anion, with its vibrations, and its single points in four functionals and with spin–orbit coupling, in PySCF (5 atoms): 56 s on 4 vCPUs (AMD EPYC)."]}